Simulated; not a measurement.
{"formula": "NaGdAs2O7", "space_group": "C2", "property": "Bader charges", "method": {"name": "r²SCAN, with Bader's analysis of the density", "program": "our DFT code", "known_error": "In our tests on over 100 crystals, our DFT code's and VASP's mean charges of an element differed by 0.01 e in the median, and by about 0.3 e at most, in perchlorates, where our DFT code's match a calculation with all the electrons."}, "notes": ["A Bader charge is not an oxidation state: in a salt it's usually smaller, and in an alloy it also counts how the atoms share the space.", "Our own script averages the atoms' charges, and gives any maximum of the density on a bond between two like atoms of a non-metal or metalloid to those atoms.", "The remaining notes are on the crystal's structure and ground state.", "The gap in r²SCAN is typically 20 to 30% too narrow, by our tests.", "r²SCAN can choose the wrong magnetic order, or give one to a crystal that really has none."], "caution": "The crystal's structure or ground state is in some doubt; see the notes after the results.", "structure": {"cell": {"a": 7.156, "b": 9.29, "c": 4.999, "beta": 102.15}, "sites": [["Na", "2a", 0, 0, 0], ["Gd", "2a", 0, 0.6157, 0], ["As", "4c", 0.2127, 0.2898, 0.415], ["O", "2b", 0, 0.2292, 0.5], ["O", "4c", 0.1296, 0.8013, 0.2882], ["O", "4c", 0.1831, 0.4464, 0.2504], ["O", "4c", 0.2485, 0.6538, 0.7858]], "relaxed_in": "r²SCAN", "starting_structure": "a calculated one from the Alexandria database"}, "values": {"mean_charges_e": {"Na": 0.91, "Gd": 2.27, "As": 2.87, "O": -1.27}, "mean_basin_volumes_Å3": {"Na": 9.3, "Gd": 14.9, "As": 7.8, "O": 17.5}}, "ground_state": {"method": "r²SCAN", "program": "our DFT code", "energy_above_hull_meV_per_atom": 27, "magnetic_order": "ferromagnetic", "kind_of_order_is_decided_in_this_method": false}, "notes_on_the_results": {"notes": ["The remaining notes are on the crystal's structure and ground state.", "The magnetic order is undecided, since the lowest states are too close to rank with confidence.", "The gap depends on the order: in r²SCAN and on the same k-points, another state, with opposed spins and no net moment, has a gap that is 0.07 eV wider."]}, "run_times": {"this_property": ["Our DFT code, r²SCAN single point with Bader charges (11 atoms, 256 k-points, spin-polarised): 78 s on 16 vCPUs (Intel Xeon)."]}}